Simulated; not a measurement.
{"formula": "CrMn2Ni9", "space_group": "P4/mmm", "property": "Bader charges", "method": {"name": "r²SCAN, with Bader's analysis of the density", "program": "our DFT code", "known_error": "In our tests on over 100 crystals, our DFT code's and VASP's mean charges of an element differed by 0.01 e in the median, and by about 0.3 e at most, in perchlorates, where our DFT code's match a calculation with all the electrons."}, "notes": ["A Bader charge is not an oxidation state: in a salt it's usually smaller, and in an alloy it also counts how the atoms share the space.", "Our own script averages the atoms' charges, and gives any maximum of the density on a bond between two like atoms of a non-metal or metalloid to those atoms.", "Electrons between the atoms, as in an electride, count as an atom's unless the density has a maximum there.", "The remaining notes are on the crystal's structure and ground state.", "r²SCAN puts the magnetic metals Cr, Fe and Co too low in energy beside many of their compounds, so one that has been made can seem unstable, most of all where that element is among its competing phases.", "r²SCAN can give a metal moments that are too large, or that the real one lacks, and can choose the wrong order."], "values": {"mean_charges_e": {"Cr": 0.85, "Mn": 0.68, "Ni": -0.24}, "mean_basin_volumes_Å3": {"Cr": 9.7, "Mn": 10.0, "Ni": 11.5}}, "structure": {"cell": {"a": 3.537, "c": 10.642}, "sites": [["Cr", "1a", 0, 0, 0], ["Mn", "2g", 0, 0, 0.3333], ["Ni", "1c", 0.5, 0.5, 0], ["Ni", "2e", 0, 0.5, 0.5], ["Ni", "2h", 0.5, 0.5, 0.3325], ["Ni", "4i", 0, 0.5, 0.1646]], "relaxed_in": "r²SCAN", "starting_structure": "a calculated one from the Alexandria database"}, "ground_state": {"method": "r²SCAN", "program": "our DFT code", "energy_above_hull_meV_per_atom": 10, "magnetic_order": "ferromagnetic"}, "run_times": {"this_property": ["Our DFT code, r²SCAN single point with Bader charges (12 atoms, 726 k-points, spin-polarised): 52 s on 16 vCPUs (AMD EPYC)."]}}